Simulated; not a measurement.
{"title": "Electromigration barriers: the Cu vacancy on CuAl(11-1)", "crystal": {"formula": "CuAl", "structure": "space group C2/m", "space group": "C2/m (12)", "r²SCAN conventional cell's edges in Å, and its angles": [11.975, 4.066, 6.854, 90.0, 124.883, 90.0]}, "face": "A bare cut whose top atoms have shifted to the lowest form that was found within its own cell, 0.03 J/m² under the relaxed ideal cut in r²SCAN. The learned potentials PET-MAD and PET-OMat proposed such forms, and DFT relaxed their lowest few. Such a form can have a whole layer shifted, or two atoms exchanged. There was no search for a wider reconstruction or for segregation. It has Al outermost. The face was chosen before that search, among relaxed ideal cuts. Of this plane's 3 cuts this was the lowest in r²SCAN, at the exact composition. Those cuts are all between whole layers. A face with only part of its top layer wasn't among them, and can be lower.", "method": "Plane-wave PAW DFT, in a periodic slab of 108 atoms, 8.5 Å thick, with its lowest layers held, about 15 Å of vacuum and a dipole correction, at the perfect crystal's lattice at 0 K, with no spin–orbit coupling or zero-point energy. The learned potential PET-MAD proposed the starting structures, and gives none of the values. Structures and vibrations are r²SCAN's, without spin, with 0.25 eV of Gaussian smearing and k-points about 0.25 Å⁻¹ apart. Energies are single points on an interpolated mesh that is twice as fine, extrapolated from 0.15 eV of smearing to none, each with a search for lower electronic and magnetic states at 0.41 Å⁻¹. PBEsol and RPBE take those structures, scaled to their own volumes of the crystal. The smooth cutoff's middle is 450 eV in r²SCAN and 360 eV in the others. In our usual cell, of 81 sites, the defect came too near its own image, so the whole search was repeated in this wider one. The runs below include every cell's, and our tests of size began from the usual cells. The chemical potentials come from a bulk cell of 100 sites. The vibrations of the saddle of hop 6 and the saddle of hop 8 were run separately, in 20 minutes on an H100, and aren't among its listed runs.", "lab_check": "This method missed its lab check. The main method differed from 11 measured barriers of a metal's own adatom, on faces of Al, Cu, Ir, Rh and W, by 22% on average (9 too high), and gave no value for 1 more. Our limit for passing is 20%. Vacancies, formation energies and compounds' faces are unchecked.", "our_tests": "In r²SCAN, on pure metals, larger slabs moved 47 defects' easiest barriers on average by 5% of their mean size (0.29 eV at most, and 8 by over 10%), their formation energies by 10% (0.22 eV, and 22), and 39 activation energies by 4% (0.28 eV, and 7). Denser k-points moved barriers and activation energies by under 1% on average, and δD's prefactor by up to twofold. Compounds' faces weren't tested so. A search can miss a lower form or route. ", "about": "As this defect travels it carries 1 Cu atom the other way. A migration barrier is the highest saddle of the lowest route found on which the defect advances without end, over the lowest form that has the same atoms, which needn't lie on that route. How much it carries depends on its number too, so the activation energy adds its formation energy, with atoms taken from or given to the bulk. That is an effective energy at 300 °C, with the chemical potentials that the bulk's single defects set at the exact composition. δD is its number per area in equilibrium, with its vibrations' entropy, times its diffusion coefficient and an atom's volume, on a terrace with no steps or thermal expansion. Neither δD nor the activation energy is given where it forms for under 0.15 eV in this slab, since a face with so cheap a defect wouldn't stay in this form. Rates are from classical harmonic transition-state theory, with the forms in equilibrium with each other, and are poor for barriers under about 0.15 eV. All methods use r²SCAN's vibrations of all the free atoms, in which any mode under 0.7 THz counts as that, but for a saddle's unstable one. Diffusion is that of a walk on the listed hops. A hop with no prefactor of its own takes that of r²SCAN's limiting one, and a form with no vibrations of its own takes the entropy of r²SCAN's lowest. The walk's count of parallel paths can be threefold off. The temperatures stand for a working chip, an accelerated test and the hottest step in making its wiring, at zero pressure. The current's force isn't calculated here. Lengths are in Å, volumes in Å³, charges in e and moments in μB. Bader charges are rough, and are left out where the program found their basins unstable. In r²SCAN the Cu vacancy on (11-1) rests at 0 K as Al vacancy, Cu vacancy and Al adatom, which is 0.21 eV lower, and its barrier counts from there.", "search": {"about": "The potential tried hops of near atoms of either element into an empty site, and of two in a chain where one alone fell back. The defect had to stay within about 5 Å across, with at most three further misplaced atoms or empty sites, and no deeper than 1.6 Å. That width left out its displaced neighbours. A second search, from another seed, went on from the first. It sought no saddle over 7 eV. r²SCAN screened the likely hops by single points, and refined the lowest routes by climbing-image elastic bands.", "on the potential": {"forms": 57, "elastic bands": 497}, "in r²SCAN": {"single points": 68, "relaxations": 12, "elastic bands": 16}}, "effective formation energy of its lowest form, eV": {"PBEsol": -0.5}, "supercell": [[11.3421, 6.1904, 0.0], [-2.6085, 12.3808, 0.0], [0.0, 0.0, 23.0]], "top layers of the clean face, in r²SCAN": {"Al": {}, "Cu": {}}, "forms, with energies over each method's lowest": [{"form": 1, "energy, eV": {"r²SCAN": 0.0, "PBEsol": 0.0, "RPBE": 0.0}, "in r²SCAN": {"parts": [{"part": "Al vacancy", "site's depth under the top": 0.0, "neighbours": {"Cu": "1 at 2.52, 1 at 2.60, 1 at 2.67", "Al": "1 at 2.61, 1 at 2.76"}, "neighbours in the perfect cell": {"Cu": "1 at 2.37, 1 at 2.51, 1 at 2.57, 1 at 2.70", "Al": "1 at 2.61, 1 at 2.67"}}, {"part": "Cu vacancy", "site's depth under the top": 0.4, "neighbours": {"Al": "1 at 2.17, 1 at 2.41, 1 at 2.45", "Cu": "1 at 2.59, 1 at 2.64, 1 at 2.68"}, "neighbours in the perfect cell": {"Al": "1 at 2.37, 1 at 2.41, 2 at 2.47", "Cu": "1 at 2.50, 1 at 2.53, 1 at 2.56"}}, {"part": "Al adatom", "height over the top": -0.05, "straight beneath": "Al, 2.7 down", "neighbours": {"Cu": "1 at 2.56, 1 at 2.61, 1 at 2.68", "Al": "2 at 2.68, 1 at 2.72, 1 at 2.81"}}], "the parts' distances from each other": [2.37, 4.37, 3.93], "structure": {"elements, in order": "Al20Cu20Al32Cu35", "positions": [[0.1046, 0.1257, 6.5619], [2.5605, 5.5858, 7.631], [0.5877, 2.6338, 7.8976], [3.3333, 2.1975, 8.7229], [0.0563, 5.4359, 8.9895], [-1.1997, 6.3161, 6.5619], [1.2562, 11.7762, 7.631], [-0.7166, 8.8242, 7.8976], [2.029, 8.3879, 8.7229], [-1.248, 11.6263, 8.9895], [5.1235, 6.3161, 6.5619], [7.5794, 11.7762, 7.631], [5.6066, 8.8242, 7.8976], [8.3522, 8.3879, 8.7229], [5.0752, 11.6263, 8.9895], [3.8193, 12.5065, 6.5619], [8.8837, 5.5858, 7.631], [4.3024, 15.0146, 7.8976], [7.048, 14.5783, 8.7229], [6.3795, 5.4359, 8.9895], [0.5815, 4.7362, 6.5], [2.614, 3.2209, 6.5619], [2.0381, 14.0864, 6.6237], [4.6936, 4.0899, 7.7394], [2.9421, 13.1222, 8.881], [-0.7228, 10.9266, 6.5], [1.3097, 9.4113, 6.5619], [3.3423, 7.896, 6.6237], [3.3893, 10.2803, 7.7394], [4.2463, 6.9318, 8.881], [5.6004, 10.9266, 6.5], [7.6329, 9.4113, 6.5619], [9.6655, 7.896, 6.6237], [9.7125, 10.2803, 7.7394], [10.5695, 6.9318, 8.881], [6.9047, 4.7362, 6.5], [6.3287, 15.6017, 6.5619], [8.3613, 14.0864, 6.6237], [8.4083, 16.4707, 7.7394], [9.2653, 13.1222, 8.881], [3.8034, 4.6857, 9.9999], [1.2619, 3.9619, 11.1202], [3.0033, 13.3942, 11.413], [-0.3846, 13.0012, 12.4219], [5.132, 3.837, 12.2845], [4.851, 3.6257, 14.9462], [8.7548, 18.4538, 13.8359], [2.6957, 5.4311, 14.9835], [2.5193, 10.8976, 10.0936], [-0.0264, 10.1258, 11.1345], [4.2591, 7.1552, 11.3501], [0.7727, 6.7429, 12.1892], [3.7329, 9.9213, 12.5016], [1.3327, 9.3008, 13.7156], [10.0042, 12.2097, 14.0343], [-0.0512, 15.4559, 13.6722], [8.8342, 10.8786, 10.0483], [6.2497, 10.142, 11.1625], [10.5212, 7.1222, 11.3278], [7.1316, 6.6449, 12.1658], [10.042, 10.0021, 12.4555], [7.7007, 9.3683, 13.8412], [5.0021, 6.1417, 13.9197], [7.636, 11.7493, 14.996], [7.5514, 17.0604, 10.0362], [4.9974, 16.2717, 11.1459], [9.3037, 13.3699, 11.409], [5.7463, 13.0199, 12.2266], [8.7425, 16.0759, 12.5185], [6.3264, 15.4838, 13.8423], [3.6177, 12.228, 13.9053], [9.0431, 5.5869, 14.9114], [10.6198, 9.29, 9.9681], [1.3014, 1.5851, 10.1451], [0.7232, 12.474, 10.1707], [3.3934, 2.4829, 11.1929], [3.0115, 5.2444, 12.354], [0.4308, 2.2028, 12.995], [9.3949, 7.6387, 13.4679], [0.7247, 4.6709, 13.5898], [9.3137, 15.4715, 9.9636], [-0.0043, 7.7781, 10.064], [2.0381, 6.2842, 10.1016], [2.0746, 8.6556, 11.2044], [1.6691, 11.4888, 12.5192], [-0.8766, 8.349, 13.3699], [8.0224, 13.777, 13.508], [-0.5915, 10.8274, 13.4764], [0.8926, 7.0029, 14.5955], [4.2853, 9.3049, 9.9623], [6.3159, 7.7855, 10.0875], [8.366, 6.2724, 10.0809], [8.3609, 8.6769, 11.2452], [7.9739, 11.4772, 12.3423], [5.5428, 8.3988, 13.1435], [3.051, 7.5924, 13.481], [5.7265, 10.8898, 13.5914], [7.2049, 7.0859, 14.5367], [5.6166, 3.1061, 9.9431], [5.0227, 13.9609, 10.0377], [7.0567, 12.4793, 10.1275], [7.0894, 14.8596, 11.2158], [9.2953, 5.2036, 12.339], [4.0137, 14.6315, 13.7131], [1.7452, 13.8978, 13.489], [6.9989, 4.6743, 13.7336], [5.7938, 13.1934, 14.6298]]}}}, {"form": 2, "energy, eV": {"r²SCAN": 0.21, "PBEsol": 0.19, "RPBE": 0.24}, "in r²SCAN": {"parts": [{"part": "Cu vacancy", "site's depth under the top": 0.4}]}}, {"form": 3, "energy, eV": {"r²SCAN": 0.93, "PBEsol": 0.94, "RPBE": 0.78}, "in r²SCAN": {"parts": [{"part": "Cu vacancy", "site's depth under the top": 1.5}]}}, {"form": 4, "energy, eV": {"r²SCAN": 1.09, "PBEsol": 1.04, "RPBE": 0.87}, "in r²SCAN": {"parts": [{"part": "Cu vacancy", "site's depth under the top": 1.4}]}}, {"form": 5, "energy, eV": {"r²SCAN": 1.28, "PBEsol": 1.22, "RPBE": 1.0}, "in r²SCAN": {"parts": [{"part": "Al vacancy", "site's depth under the top": 0.0}, {"part": "Al vacancy", "site's depth under the top": 0.0}, {"part": "Al on Cu's site", "site's depth under the top": 0.4}, {"part": "Al on Cu's site", "site's depth under the top": 1.5}, {"part": "Cu adatom", "height over the top": -0.08, "straight beneath": "Cu, 2.4 down", "neighbours": {"Cu": "1 at 2.38, 1 at 2.88", "Al": "1 at 2.45, 2 at 2.51, 1 at 2.58"}}], "the parts' distances from each other, from an antisite's lattice site": [6.32, 2.37, 6.43, 4.21, 4.78, 2.57, 4.07, 4.28, 1.91, 3.08], "other atoms far off any site, with that distance": [["Cu", 0.72], ["Al", 0.71]]}}, {"form": 6, "energy, eV": {"r²SCAN": 1.38, "PBEsol": 1.34, "RPBE": 1.18}, "in r²SCAN": {"parts": [{"part": "Al vacancy", "site's depth under the top": 0.0}, {"part": "Cu vacancy", "site's depth under the top": 0.4}, {"part": "Al on Cu's site", "site's depth under the top": 1.5}, {"part": "Cu adatom", "height over the top": -0.44, "straight beneath": "no atom", "neighbours": {"Cu": "1 at 2.33, 1 at 2.48", "Al": "1 at 2.42, 1 at 2.55, 1 at 2.69, 1 at 2.75"}}], "dumbbell": "Cu and Cu share Cu's site, 2.33 Å apart.", "the parts' distances from each other, from an antisite's lattice site": [4.78, 2.57, 3.96, 4.28, 2.64, 2.51], "other atoms far off any site, with that distance": [["Cu", 0.94]]}}, {"form": 7, "energy, eV": {"r²SCAN": 1.57, "PBEsol": 1.52, "RPBE": 1.29}, "in r²SCAN": {"parts": [{"part": "Al vacancy", "site's depth under the top": 0.0}, {"part": "Al vacancy", "site's depth under the top": 0.0}, {"part": "Al on Cu's site", "site's depth under the top": 1.4}, {"part": "Al on Cu's site", "site's depth under the top": 0.4}, {"part": "Cu adatom", "height over the top": -0.02, "straight beneath": "Cu, 2.4 down", "neighbours": {"Cu": "1 at 2.37", "Al": "1 at 2.44, 1 at 2.48, 1 at 2.53, 1 at 2.64"}}], "the parts' distances from each other, from an antisite's lattice site": [6.33, 2.51, 4.76, 3.88, 6.35, 2.37, 4.16, 4.19, 2.89, 1.87], "other atoms far off any site, with that distance": [["Al", 0.74], ["Cu", 0.63]]}}, {"form": 8, "energy, eV": {"r²SCAN": 1.68, "PBEsol": 1.61, "RPBE": 1.48}, "in r²SCAN": {"parts": [{"part": "Al vacancy", "site's depth under the top": 0.0}, {"part": "Cu vacancy", "site's depth under the top": 0.4}, {"part": "Al on Cu's site", "site's depth under the top": 1.4}, {"part": "Cu adatom", "height over the top": -0.42, "straight beneath": "no atom", "neighbours": {"Cu": "1 at 2.32, 1 at 2.48", "Al": "1 at 2.44, 1 at 2.64, 1 at 2.67, 1 at 2.69"}}], "the parts' distances from each other, from an antisite's lattice site": [4.76, 2.51, 3.98, 4.19, 2.7, 2.43], "other atoms far off any site, with that distance": [["Cu", 0.9]]}}, {"form": 9, "energy, eV": {"r²SCAN": 1.68, "PBEsol": 1.65, "RPBE": 1.44}, "in r²SCAN": {"parts": [{"part": "Al vacancy", "site's depth under the top": 0.0}, {"part": "Cu vacancy", "site's depth under the top": 1.5}, {"part": "Al on Cu's site", "site's depth under the top": 0.4}, {"part": "Cu adatom", "height over the top": -0.1, "straight beneath": "Cu, 2.4 down", "neighbours": {"Cu": "1 at 2.37, 1 at 2.73", "Al": "1 at 2.46, 1 at 2.49, 1 at 2.52"}}], "the parts' distances from each other, from an antisite's lattice site": [6.43, 2.37, 4.24, 4.28, 3.15, 1.93], "other atoms far off any site, with that distance": [["Cu", 0.77], ["Al", 0.67]]}}, {"form": 10, "energy, eV": {"r²SCAN": 1.9, "PBEsol": 1.83, "RPBE": 1.61}, "in r²SCAN": {"parts": [{"part": "Al vacancy", "site's depth under the top": 0.0}, {"part": "Cu vacancy", "site's depth under the top": 1.4}, {"part": "Al on Cu's site", "site's depth under the top": 0.4}, {"part": "Cu adatom", "height over the top": -0.16, "straight beneath": "Cu, 2.3 down", "neighbours": {"Cu": "1 at 2.35, 1 at 2.75", "Al": "1 at 2.46, 2 at 2.50"}}], "the parts' distances from each other, from an antisite's lattice site": [6.35, 2.37, 4.35, 4.19, 2.87, 2.03], "other atoms far off any site, with that distance": [["Cu", 0.76]]}}], "hops, with energies likewise": [{"hop": 1, "from form": 2, "to form": 3, "moves": ["Cu goes 2.8 Å, from Cu's site to Cu's site"], "saddle, eV": {"r²SCAN": 1.36, "PBEsol": 1.31, "RPBE": 1.16}}, {"hop": 2, "from form": 2, "to form": 6, "moves": ["Cu goes 2.45 Å, from Cu's site to off the sites", "Al goes 2.12 Å, from Al's site to Cu's site"], "saddle, eV": {"r²SCAN": 1.42, "PBEsol": 1.37, "RPBE": 1.23}}, {"hop": 3, "from form": 5, "to form": 6, "moves": ["Al goes 1.26 Å, from Cu's site to Al's site"], "saddle, eV": {"r²SCAN": 1.43, "PBEsol": 1.35, "RPBE": 1.2}}, {"hop": 4, "from form": 2, "to form": 8, "moves": ["Cu goes 2.42 Å, from Cu's site to off the sites", "Al goes 2.07 Å, from Al's site to Cu's site"], "saddle, eV": {"r²SCAN": 1.69, "PBEsol": 1.6, "RPBE": 1.48}}, {"hop": 5, "from form": 5, "to form": 9, "moves": ["Al goes 2.16 Å, from Cu's site to Al's site"], "saddle, eV": {"r²SCAN": 1.73, "PBEsol": 1.68, "RPBE": 1.47}, "r²SCAN Vineyard prefactor from form 1, THz": 180.0}, {"hop": 6, "from form": 7, "to form": 8, "moves": ["Al goes 1.19 Å, from Cu's site to Al's site", "Cu goes 0.98 Å"], "saddle, eV": {"r²SCAN": 1.74, "PBEsol": 1.64, "RPBE": 1.5}, "r²SCAN Vineyard prefactor from form 1, THz": 300.0}, {"hop": 7, "from form": 3, "to form": 9, "moves": ["Cu goes 1.92 Å, from Cu's site to off the sites", "Al goes 1.73 Å, from Al's site to Cu's site"], "saddle, eV": {"r²SCAN": 1.77, "PBEsol": 1.72, "RPBE": 1.49}, "r²SCAN Vineyard prefactor from form 1, THz": 58.0}, {"hop": 8, "from form": 2, "to form": 4, "moves": ["Cu goes 2.82 Å, from Cu's site to Cu's site"], "saddle, eV": {"r²SCAN": 1.92, "PBEsol": 1.84, "RPBE": 1.57}, "r²SCAN Vineyard prefactor from form 1, THz": 220.0}, {"hop": 9, "from form": 7, "to form": 10, "moves": ["Al goes 1.93 Å, from Cu's site to Al's site"], "saddle, eV": {"r²SCAN": 1.95, "PBEsol": 1.85, "RPBE": 1.64}, "r²SCAN Vineyard prefactor from form 1, THz": 450.0}, {"hop": 10, "from form": 4, "to form": 10, "moves": ["Cu goes 1.99 Å, from Cu's site to off the sites", "Al goes 1.79 Å, from Al's site to Cu's site"], "saddle, eV": {"r²SCAN": 1.95, "PBEsol": 1.85, "RPBE": 1.61}, "r²SCAN Vineyard prefactor from form 1, THz": 100.0}], "directions": {"along [1-10]": {"the hops in one period of r²SCAN's route, each in some orientation and sense": [7, 5, 3, 2, 1], "limiting hop": {"r²SCAN": 7, "PBEsol": 7, "RPBE": 7}, "migration barrier, eV": {"r²SCAN": 1.77, "PBEsol": 1.72, "RPBE": 1.49, "spread": "0.28 eV, or 17% of their mean size"}, "form 1 isn't on this route, whose barrier from its own lowest form is, in eV": {"r²SCAN": 1.55, "PBEsol": 1.52, "RPBE": 1.25}, "rates": {"r²SCAN unstable mode, i THz": 1.9, "r²SCAN Vineyard prefactor from form 1, in the fixed cell, THz": 58.0, "log10 of the passages over one such saddle each way, per second, over the number of defects in the lowest form": {"100 °C": {"r²SCAN": -10.1, "PBEsol": -9.4, "RPBE": -6.3, "spread": 3.8}, "300 °C": {"r²SCAN": -1.8, "PBEsol": -1.3, "RPBE": 0.7, "spread": 2.5}, "400 °C": {"r²SCAN": 0.5, "PBEsol": 0.9, "RPBE": 2.6, "spread": 2.1}}}, "log10 of the defect's own diffusion coefficient at 300 °C, in cm²/s": {"r²SCAN": -16.3, "PBEsol": -15.8, "RPBE": -13.8}, "limiting saddle, in r²SCAN": {"moving atoms": [{"element": "Cu", "off the straight line": 0.26, "neighbours": {"Al": "3 at 2.43", "Cu": "1 at 2.44"}}, {"element": "Al", "off the straight line": 0.06, "neighbours": {"Cu": "3 at 2.43, 1 at 2.85", "Al": "1 at 2.79"}}], "structure": {"elements, in order": "Al20Cu20Al32Cu35", "positions": [[0.1046, 0.1257, 6.5619], [2.5605, 5.5858, 7.631], [0.5877, 2.6338, 7.8976], [3.3333, 2.1975, 8.7229], [0.0563, 5.4359, 8.9895], [-1.1997, 6.3161, 6.5619], [1.2562, 11.7762, 7.631], [-0.7166, 8.8242, 7.8976], [2.029, 8.3879, 8.7229], [-1.248, 11.6263, 8.9895], [5.1235, 6.3161, 6.5619], [7.5794, 11.7762, 7.631], [5.6066, 8.8242, 7.8976], [8.3522, 8.3879, 8.7229], [5.0752, 11.6263, 8.9895], [3.8193, 12.5065, 6.5619], [8.8837, 5.5858, 7.631], [4.3024, 15.0146, 7.8976], [7.048, 14.5783, 8.7229], [6.3795, 5.4359, 8.9895], [0.5815, 4.7362, 6.5], [2.614, 3.2209, 6.5619], [2.0381, 14.0864, 6.6237], [4.6936, 4.0899, 7.7394], [2.9421, 13.1222, 8.881], [-0.7228, 10.9266, 6.5], [1.3097, 9.4113, 6.5619], [3.3423, 7.896, 6.6237], [3.3893, 10.2803, 7.7394], [4.2463, 6.9318, 8.881], [5.6004, 10.9266, 6.5], [7.6329, 9.4113, 6.5619], [9.6655, 7.896, 6.6237], [9.7125, 10.2803, 7.7394], [10.5695, 6.9318, 8.881], [6.9047, 4.7362, 6.5], [6.3287, 15.6017, 6.5619], [8.3613, 14.0864, 6.6237], [8.4083, 16.4707, 7.7394], [9.2653, 13.1222, 8.881], [3.8486, 4.6898, 10.0449], [1.2948, 4.0057, 11.024], [2.9907, 13.3351, 11.3491], [-0.3634, 12.874, 12.2446], [5.1068, 3.7514, 12.4484], [2.773, 3.1233, 13.8663], [8.7944, 18.4778, 13.7757], [2.627, 5.5335, 15.0053], [2.5253, 10.8746, 10.0794], [-0.0245, 10.105, 11.1246], [4.2517, 7.1561, 11.3729], [0.8043, 6.6949, 12.1976], [3.7185, 9.9142, 12.532], [1.3182, 9.292, 13.781], [10.0087, 12.1635, 14.0054], [0.4788, 12.4638, 14.8735], [8.8335, 10.8862, 10.0094], [6.22, 10.1369, 11.1786], [10.3851, 7.1863, 11.406], [7.2475, 6.7647, 12.2601], [10.1039, 9.999, 12.3922], [7.7443, 9.2372, 13.7818], [4.9642, 5.9884, 13.9384], [7.6385, 11.672, 14.9633], [7.5625, 17.0779, 10.0379], [4.9658, 16.2961, 11.1465], [9.2739, 13.3331, 11.3887], [5.8288, 12.9121, 12.1895], [8.7778, 16.0409, 12.4953], [6.3888, 15.5047, 13.8402], [3.6383, 12.2542, 13.9362], [9.0236, 5.9075, 14.767], [10.6151, 9.2813, 9.961], [1.2829, 1.5719, 10.1364], [0.7468, 12.4692, 10.1021], [3.343, 2.5045, 11.2514], [2.9935, 5.2379, 12.3559], [0.6428, 2.2485, 12.7278], [0.7508, 4.6016, 13.6043], [-1.3726, 14.0281, 15.0165], [9.3126, 15.4647, 9.9521], [-0.0048, 7.7718, 10.0797], [2.052, 6.28, 10.0928], [2.0731, 8.6467, 11.2087], [1.6963, 11.4449, 12.5045], [-0.8522, 8.296, 13.2705], [8.0499, 13.7437, 13.5148], [-0.5845, 10.7665, 13.5084], [0.8333, 7.0068, 14.586], [4.2875, 9.2904, 9.9641], [6.321, 7.7868, 10.1129], [8.3525, 6.2806, 10.1056], [8.3542, 8.7577, 11.2437], [7.9946, 11.4045, 12.3336], [5.4964, 8.3542, 13.177], [3.0429, 7.5926, 13.5075], [5.7267, 10.8417, 13.6169], [7.0166, 7.0833, 14.6658], [5.5983, 3.0942, 9.9476], [5.0224, 13.9711, 10.052], [7.064, 12.4849, 10.1015], [7.0718, 14.882, 11.2191], [9.3543, 5.1618, 12.344], [4.2167, 14.5775, 13.2415], [1.84, 13.8573, 13.4182], [7.1086, 4.7039, 13.6007], [5.8311, 13.1981, 14.5909]]}}}, "across [1-10]": {"the hops in one period of r²SCAN's route, each in some orientation and sense": [10, 9, 6, 4, 8], "limiting hop": {"r²SCAN": 10, "PBEsol": 10, "RPBE": 9}, "migration barrier, eV": {"r²SCAN": 1.95, "PBEsol": 1.85, "RPBE": 1.64, "spread": "0.31 eV, or 17% of their mean size"}, "form 1 isn't on this route, whose barrier from its own lowest form is, in eV": {"r²SCAN": 1.74, "PBEsol": 1.66, "RPBE": 1.41}, "rates": {"r²SCAN unstable mode, i THz": 1.5, "r²SCAN Vineyard prefactor from form 1, in the fixed cell, THz": 100.0, "prefactor in a method with another limiting hop or lowest form, from r²SCAN's vibrations of those, as used, THz": {"RPBE": 450.0}, "log10 of the passages over one such saddle each way, per second, over the number of defects in the lowest form": {"100 °C": {"r²SCAN": -12.4, "PBEsol": -11.0, "RPBE": -7.5, "spread": 4.9}, "300 °C": {"r²SCAN": -3.2, "PBEsol": -2.3, "RPBE": 0.2, "spread": 3.4}, "400 °C": {"r²SCAN": -0.6, "PBEsol": 0.1, "RPBE": 2.4, "spread": 3.0}}}, "log10 of the defect's own diffusion coefficient at 300 °C, in cm²/s": {"r²SCAN": -17.7, "PBEsol": -16.9, "RPBE": -14.8}, "limiting saddle, in r²SCAN": {"moving atoms": [{"element": "Cu", "off the straight line": 0.37, "neighbours": {"Al": "2 at 2.42, 1 at 2.46", "Cu": "1 at 2.42"}}, {"element": "Al", "off the straight line": 0.07, "neighbours": {"Cu": "2 at 2.42, 1 at 2.44, 1 at 2.90", "Al": "1 at 2.78"}}], "structure": {"elements, in order": "Al20Cu20Al32Cu35", "positions": [[0.1046, 0.1257, 6.5619], [2.5605, 5.5858, 7.631], [0.5877, 2.6338, 7.8976], [3.3333, 2.1975, 8.7229], [0.0563, 5.4359, 8.9895], [-1.1997, 6.3161, 6.5619], [1.2562, 11.7762, 7.631], [-0.7166, 8.8242, 7.8976], [2.029, 8.3879, 8.7229], [-1.248, 11.6263, 8.9895], [5.1235, 6.3161, 6.5619], [7.5794, 11.7762, 7.631], [5.6066, 8.8242, 7.8976], [8.3522, 8.3879, 8.7229], [5.0752, 11.6263, 8.9895], [3.8193, 12.5065, 6.5619], [8.8837, 5.5858, 7.631], [4.3024, 15.0146, 7.8976], [7.048, 14.5783, 8.7229], [6.3795, 5.4359, 8.9895], [0.5815, 4.7362, 6.5], [2.614, 3.2209, 6.5619], [2.0381, 14.0864, 6.6237], [4.6936, 4.0899, 7.7394], [2.9421, 13.1222, 8.881], [-0.7228, 10.9266, 6.5], [1.3097, 9.4113, 6.5619], [3.3423, 7.896, 6.6237], [3.3893, 10.2803, 7.7394], [4.2463, 6.9318, 8.881], [5.6004, 10.9266, 6.5], [7.6329, 9.4113, 6.5619], [9.6655, 7.896, 6.6237], [9.7125, 10.2803, 7.7394], [10.5695, 6.9318, 8.881], [6.9047, 4.7362, 6.5], [6.3287, 15.6017, 6.5619], [8.3613, 14.0864, 6.6237], [8.4083, 16.4707, 7.7394], [9.2653, 13.1222, 8.881], [3.8465, 4.7007, 10.0336], [1.2812, 3.9705, 11.1295], [2.9941, 13.3498, 11.3427], [-0.4129, 12.9395, 12.239], [5.0882, 3.7849, 12.4658], [2.6245, 3.1031, 13.7319], [8.7929, 18.455, 13.8931], [2.3062, 5.4832, 14.7782], [2.5228, 10.8727, 10.0787], [-0.0167, 10.136, 11.1056], [4.2874, 7.1901, 11.3921], [0.8326, 6.5583, 12.2875], [3.7241, 9.934, 12.5104], [1.3578, 9.4007, 13.7652], [10.0291, 12.283, 13.9841], [0.411, 12.5706, 14.8644], [8.8333, 10.8704, 10.0236], [6.2429, 10.0953, 11.2015], [10.5138, 7.0983, 11.3065], [7.1339, 6.7715, 12.2019], [10.1323, 10.0833, 12.4644], [7.6888, 9.3412, 13.8154], [4.9556, 6.0581, 13.9666], [7.6614, 11.7792, 14.9493], [7.533, 17.0531, 10.0427], [4.9629, 16.3107, 11.1642], [9.2445, 13.3205, 11.3592], [5.8108, 12.9062, 12.1738], [8.7403, 16.1128, 12.4744], [6.3898, 15.536, 13.859], [3.6231, 12.2841, 13.9221], [9.0197, 5.611, 14.9309], [10.627, 9.2888, 9.9719], [1.3044, 1.5916, 10.1152], [0.7454, 12.4737, 10.1155], [3.386, 2.5152, 11.2172], [3.0359, 5.2487, 12.34], [0.4861, 2.2172, 12.8211], [9.4417, 7.6701, 13.4884], [-1.4433, 14.1032, 15.0922], [9.3155, 15.4688, 9.9522], [-0.0061, 7.7672, 10.1344], [2.0394, 6.2759, 10.1135], [2.0576, 8.6237, 11.232], [1.6816, 11.5028, 12.4804], [-0.7868, 8.3692, 13.0438], [8.0515, 13.8044, 13.4712], [-0.591, 10.8103, 13.4977], [0.7488, 7.229, 14.6406], [4.2887, 9.2968, 9.9651], [6.3268, 7.7988, 10.0706], [8.3522, 6.2824, 10.099], [8.4065, 8.723, 11.2531], [7.9767, 11.4394, 12.3326], [5.4543, 8.3843, 13.3096], [2.9992, 7.5911, 13.5128], [5.7203, 10.8802, 13.6319], [7.1674, 7.0624, 14.5836], [5.6081, 3.1106, 9.9481], [5.0227, 13.9788, 10.0537], [7.0596, 12.4736, 10.0957], [7.067, 14.8677, 11.2197], [9.2967, 5.2531, 12.3465], [4.2179, 14.5996, 13.2058], [1.8261, 13.8997, 13.4071], [7.0607, 4.7084, 13.6171], [5.8151, 13.239, 14.5718]]}}}}, "in a cell of 81 sites, which isn't used": {"effective formation energy, eV": {"r²SCAN": -0.27, "PBEsol": -0.29, "RPBE": -0.12}, "migration barrier, eV": {"along [1-10]": {"r²SCAN": 1.58, "PBEsol": 1.56, "RPBE": 1.28}, "across [1-10]": {"r²SCAN": 1.72, "PBEsol": 1.66, "RPBE": 1.4}}}, "for reference, copper's vacancy on (111), calculated alike": {"migration barrier, eV": {"r²SCAN": 0.74, "PBEsol": 0.75, "RPBE": 0.63}, "activation energy, with its formation, eV": {"r²SCAN": 1.61, "PBEsol": 1.68, "RPBE": 1.35}}, "doubts": ["Some of these results are doubtful; see the notes after them."], "notes_on_the_results": {"doubts": ["From r²SCAN with 81 sites to r²SCAN with the 108 that are used, its effective formation energy goes from -0.27 to -0.49 eV, its barrier along [1-10] goes from 1.58 to 1.77 eV and its barrier across [1-10] goes from 1.72 to 1.95 eV. That may come from the cell, or from a form or route that one search missed.", "We chose this cut among ideal ones. ", "In r²SCAN the Al adatom on (11-1) forms for under 0.15 eV, so in equilibrium this face wouldn't stay in this form.", "In r²SCAN the Cu vacancy on (11-1) forms for under 0.15 eV, so in equilibrium this face wouldn't stay in this form."]}, "run_times": ["r²SCAN relaxation of the crystal, and its stresses in each functional, in the DFT code (10 atoms): 344 s on 16 vCPUs (AMD EPYC).", "r²SCAN relaxation of the clean face in the DFT code (27 atoms): 41 s on 16 vCPUs (Intel Xeon).", "r²SCAN relaxation, 28 runs (80 to 108 atoms): 9 to 25 s each on one H100.", "r²SCAN single point, with a search for lower electronic states, in the DFT code, 27 runs (80 to 108 atoms): 20 to 39 s each on one H100.", "PBEsol single point, with a search for lower electronic states, in the DFT code, 28 runs (80 to 108 atoms): 12 to 26 s each on one H100.", "RPBE single point, with a search for lower electronic states, in the DFT code, 27 runs (80 to 108 atoms): 13 to 28 s each on one H100.", "r²SCAN vibrations in the DFT code, 2 runs (81 to 108 atoms): 135 to 160 s each on one H100.", "search for forms and paths on a learned potential, 2 runs (80 to 107 atoms): 1,511 to 2,612 s each on 16 vCPUs (AMD EPYC).", "r²SCAN single points on proposed structures in the DFT code, 20 runs (80 to 107 atoms): 14 to 36 s each on one H100.", "r²SCAN climbing-image elastic band in the DFT code, 30 runs (80 to 107 atoms): 20 to 60 s each on one H100.", "r²SCAN vibrations, for some of the atoms, in the DFT code, 46 runs (80 to 107 atoms): 81 to 148 s each on one H100.", "r²SCAN single point, with a search for lower electronic states, in the DFT code, 16 runs (107 atoms): 262 to 924 s each on 16 vCPUs (AMD EPYC, Intel Xeon).", "RPBE single point, with a search for lower electronic states, in the DFT code, 16 runs (107 atoms): 136 to 1,144 s each on 16 vCPUs (AMD EPYC, AMD EPYC 9755, Intel Xeon).", "PBEsol single point, with a search for lower electronic states, in the DFT code, 15 runs (107 atoms): 89 to 778 s each on 16 vCPUs (AMD EPYC, Intel Xeon).", "search for forms and paths on a learned potential, 2 runs (107 atoms): 1,291 to 1,566 s each on 32 vCPUs (AMD EPYC)."]}